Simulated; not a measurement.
{"formula": "Y2CoB6", "space_group": "Pbam", "property": "electric field gradients and quadrupole couplings", "method": {"name": "r²SCAN", "program": "dft", "known_error": "In our tests on 74 crystals, none a known magnet or with a U, 83 quadrupole couplings lay typically 10% from the measured ones, but small ones can be far off, and in four salts with nearly degenerate d orbitals Fe's Mössbauer splittings were mostly 1.6 to 3 times too large."}, "notes": ["The gradients are for atoms at rest. Vzz is the tensor's principal value of largest size. A coupling is the size of eQVzz/h, for the isotope's tabulated quadrupole moment Q (Stone, IAEA, INDC(NDS)-0833, 2021). A site's number counts its element's sites in the structure's order.", "The gradients are those of the magnetic state, whose order, uneven filling of the orbitals or slight distortion can give a site a gradient or an asymmetry that the structure's symmetry forbids. Where it makes a site's atoms differ, the largest is given. An NQR line leaves out the hyperfine field of that order, which would split it.", "The remaining notes are on the crystal's structure and ground state.", "r²SCAN puts the magnetic metals Cr, Fe and Co too low in energy beside many of their compounds, so one that has been made can seem unstable, most of all where that element is among its competing phases.", "r²SCAN can give a metal moments that are too large, or that the real one lacks, and can choose the wrong order."], "caution": "Some of these results are doubtful; see the notes after them.", "structure": {"cell": {"a": 9.117, "b": 11.475, "c": 3.602}, "sites": [["Y", "4g", 0.0565, 0.1295, 0], ["Y", "4g", 0.1743, 0.4145, 0], ["Co", "4g", 0.1388, 0.6786, 0], ["B", "4h", 0.014, 0.2886, 0.5], ["B", "4h", 0.0538, 0.5678, 0.5], ["B", "4h", 0.1114, 0.9696, 0.5], ["B", "4h", 0.1342, 0.8144, 0.5], ["B", "4h", 0.2084, 0.2351, 0.5], ["B", "4h", 0.2464, 0.5818, 0.5]], "relaxed_in": "r²SCAN", "starting_structure": "a calculated one from the Open Quantum Materials Database"}, "values": {"sites": {"Y1": {"Vzz_1e21_V_per_m2": 0.95, "asymmetry": 0.13}, "Y2": {"Vzz_1e21_V_per_m2": -2.99, "asymmetry": 0.01}, "Co": {"Vzz_1e21_V_per_m2": 4.08, "asymmetry": 0.44, "isotope": "59Co", "quadrupole_coupling_size_MHz": 41.5, "highest_NQR_line_MHz": 8.71}, "B1": {"Vzz_1e21_V_per_m2": 0.83, "asymmetry": 0.76, "Vzz_axis": "along c", "isotope": "11B", "quadrupole_coupling_size_MHz": 0.811, "highest_NQR_line_MHz": 0.442}, "B2": {"Vzz_1e21_V_per_m2": 1.26, "asymmetry": 0.03, "Vzz_axis": "along c", "isotope": "11B", "quadrupole_coupling_size_MHz": 1.24, "highest_NQR_line_MHz": 0.619}, "B3": {"Vzz_1e21_V_per_m2": 0.79, "asymmetry": 0.61, "Vzz_axis": "at 66° to its shortest bond (to B)", "isotope": "11B", "quadrupole_coupling_size_MHz": 0.775, "highest_NQR_line_MHz": 0.411}, "B4": {"Vzz_1e21_V_per_m2": 1.41, "asymmetry": 0.56, "Vzz_axis": "along c", "isotope": "11B", "quadrupole_coupling_size_MHz": 1.38, "highest_NQR_line_MHz": 0.726}, "B5": {"Vzz_1e21_V_per_m2": 1.08, "asymmetry": 0.92, "Vzz_axis": "along c", "isotope": "11B", "quadrupole_coupling_size_MHz": 1.06, "highest_NQR_line_MHz": 0.598}, "B6": {"Vzz_1e21_V_per_m2": 1.01, "asymmetry": 0.48, "Vzz_axis": "along c", "isotope": "11B", "quadrupole_coupling_size_MHz": 0.994, "highest_NQR_line_MHz": 0.515}}}, "ground_state": {"method": "r²SCAN", "program": "dft", "energy_above_hull_meV_per_atom": 34, "magnetic_order": "antiferromagnetic", "kind_of_order_is_decided_in_this_method": false}, "notes_on_the_results": {"notes": ["By Löwdin's projections, B2's p orbital along the axis of Vzz holds 0.83 electrons, and the two across it 0.89 each on average; B4's p orbital along the axis of Vzz holds 0.81 electrons, and the two across it 0.89 each on average; B5's p orbital along the axis of Vzz holds 0.85 electrons, and the two across it 0.88 each on average. These counts move charge from anions to cations, so they compare only between sites with like neighbours, and to about 0.03 electron. In our tests an imbalance of under 0.2 electron followed the gradient poorly.", "At Y1, Y2 and Co, a coarser mesh of k-points may change the gradient by up to a quarter, or by 0.04 × 10²¹ V/m² where it is small.", "Where the asymmetry is near 1, Vzz's sign and axis say little.", "The remaining notes are on the crystal's structure and ground state.", "The magnetic order is undecided, since the lowest states are too close to rank with confidence."]}, "run_times": {"this_property": ["r²SCAN single point with electric field gradients, 2 runs (36 atoms, spin-polarised): 2.4 min (144 k-points) and 3.5 min (264 k-points) on 16 vCPUs (Intel Xeon).", "r²SCAN single point (36 atoms, 240 k-points, spin-polarised): 3.3 min on 16 vCPUs (Intel Xeon).", "Together these used 2.4 vCPU-hours."]}}